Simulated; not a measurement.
{"formula": "SrMn2Sb2", "space_group": "P-3m1", "property": "surface energy and band edges", "of": {"face": "(1 0 -1 2)", "termination": "Sb, with Mn at 0.27 Å beneath it as cut"}, "method": {"name": "r²SCAN+rVV10 on a slab, with HSE06 for the band edges that are marked so", "program": "dft", "known_error": "Magnets with a gap are untested, and on ten faces of other crystals ionisation energies were on average 0.8 eV too low in r²SCAN and 0.4 eV off in HSE06, and up to 1.7 and 1.1 too low."}, "notes": ["The slab was started in the crystal's magnetic order, and no other was tried at the face.", "The moments are sizes, for each element's outermost atoms, however deep those lie. Each is within a sphere whose radius is about 0.4 of its atom's shortest bond, so a change in that bond at the face changes the value by that alone.", "The cut breaks 7.9 Mn–Sb (2.71 to 2.78 Å) and 4.0 Sr–Sb (3.34 Å) bonds per nm², besides 4.0 Mn–Mn (3.19 Å) contacts, for the two new faces together.", "The slab's atoms weren't shaken in DFT, so any distortion that orders the orbitals at the face may have been missed. In our tests with a U on six faces whose ions have a choice of orbitals, shaking lowered two surface energies, by 12 and 23%.", "The slab is bare and stoichiometric. A learned potential (PET-OMat) chose its cut and starting positions, from which r²SCAN+rVV10 relaxed it, with its middle held. A reconstruction may have been missed.", "The remaining notes are on the crystal's structure and ground state.", "Without a U, the gap in r²SCAN+rVV10 of a compound with moments on an open d shell can be several times too narrow.", "With spin–orbit coupling a gap in r²SCAN+rVV10 is usually too narrow, so it needn't be nearer the real one than the gap without.", "r²SCAN+rVV10 can choose the wrong magnetic order, or give one to a crystal that really has none."], "caution": "Some of these results are doubtful; see the notes after them.", "structure": {"cell": {"a": 4.563, "c": 7.708}, "sites": [["Sr", "1a", 0, 0, 0], ["Mn", "2d", "1/3", "2/3", 0.3828], ["Sb", "2d", "1/3", "2/3", 0.7342]], "relaxed_in": "r²SCAN+rVV10", "starting_structure": "a calculated one from the Materials Project", "slab": {"atoms": 30, "thickness_A": 16.6, "surface_cell": {"a": 4.56, "b": 11.04, "gamma": 90.0}}}, "values": {"surface_energy_J_per_m2": 0.83, "ionisation_energy_eV": 4.05, "electron_affinity_eV": 3.67, "ionisation_energy_hse06_eV": 4.42, "electron_affinity_hse06_eV": 3.55, "gap_at_face_eV": 0.38, "tensile_surface_stress_averaged_over_directions_N_per_m": -0.2, "outer_atoms_move_out_from_slab_middle_A": {"Sb": 0.06}, "moment_within_spheres_of_topmost_atoms_μB": {"Mn": 4.35}, "their_moment_within_spheres_in_the_crystal_μB": {"Mn": 4.24}}, "ground_state": {"method": "r²SCAN+rVV10", "program": "dft", "energy_above_hull_meV_per_atom": 0, "magnetic_order": "antiferromagnetic"}, "notes_on_the_results": {"notes": ["The gap at the face isn't converged with thickness: a thinner slab's is at most 0.02 eV.", "HSE06 was run on a mesh that is coarse for a slab with no gap, so its band edges are less sure.", "The values leave out spin–orbit coupling, which takes the crystal's gap from 0.38 to 0.26 eV, and can move both band edges."]}, "run_times": {"this_property": ["The learned potential PET-OMat, first guess at the structure, which DFT may not use (5 atoms): 11 s on 4 vCPUs (AMD EPYC).", "The learned potential PET-OMat, screening and relaxations of candidate slabs, 3 runs (at most 96 atoms): from 61 s (1 face) to 2.7 min (12 faces) on 16 vCPUs (AMD EPYC), summing to 5.2 min.", "r²SCAN+rVV10 relaxation in a fixed cell, 7 runs (spin-polarised, cell with vacuum): from 49 s (30 atoms, 15 k-points, 2 steps) to 14 min (90 atoms, 6 k-points, 10 steps) on 16 vCPUs (AMD EPYC), summing to 34 min.", "r²SCAN+rVV10 single point, 14 runs (spin-polarised): from 17 s (20 atoms, 8 k-points, cell with vacuum) to 6.7 min (45 atoms, 48 k-points, cell with vacuum) on 16 vCPUs, summing to 26 min.", "r²SCAN+rVV10 single point, 2 runs (5 atoms, spin-polarised): 36 s (252 k-points) and 40 s (280 k-points) on 4 vCPUs (AMD EPYC).", "r²SCAN+rVV10 single point with band energies, 3 runs (spin-polarised, cell with vacuum): from 2.5 min (30 atoms, 28 k-points, bands at 26 k-points) to 14 min (90 atoms, 8 k-points, bands at 14 k-points) on 16 vCPUs (AMD EPYC), summing to 19 min.", "r²SCAN+rVV10 single point with band energies, 2 runs (5 atoms, bands at 1 k-point, spin-polarised): 8 s (75 k-points) and 11 s (196 k-points) on 4 vCPUs (AMD EPYC).", "HSE06 single point with band energies (5 atoms, 75 k-points, bands at 4 k-points, spin-polarised): 28 s on 16 vCPUs (AMD EPYC).", "HSE06 single point (5 atoms, 75 k-points, spin-polarised): 39 s on 16 vCPUs (AMD EPYC).", "HSE06 single point, 3 runs (spin-polarised, cell with vacuum): from 1.9 min (20 atoms, 8 k-points) to 4.8 min (60 atoms, 2 k-points) on 16 vCPUs (AMD EPYC), summing to 8.6 min.", "Together these used 25 vCPU-hours.", "These runs were for 4 cuts of its faces together."]}}